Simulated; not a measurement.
{"formula": "Eu(HF2)2", "space_group": "Fddd", "property": "magnetic ground state among collinear orders", "method": {"name": "r²SCAN", "program": "dft", "known_error": "On compounds whose moments are Eu's in our tests, it told rightly whether a magnet has a net moment or is an antiferromagnet in 40 of 65, gave a net moment to 25 of the 51 antiferromagnets, and gave moments to all 6 that have no magnetic order. Its competing phases and elements may have used any of our builds. Put on one zero, their energies agreed within 0.13 meV per atom in nine of ten, but about one magnetic run in fifty ended in another state."}, "notes": ["The moments are spins alone, and a site's is that within a sphere whose radius is about 0.4 of its atom's shortest bond.", "r²SCAN can make the volume of a compound of divalent Eu 5% too small.", "Going by its formulas, the lowest mixture of competing phases holds more trivalent Eu than the crystal does. r²SCAN binds that ion too weakly, and so puts the crystal too low against that mixture, by up to about 40 meV per atom.", "r²SCAN puts europium's filled 4f states too high, so the real gap may be much wider than r²SCAN's."], "caution": "Some of these results are doubtful; see the notes after them.", "values": {"magnetic_order": "ferromagnetic", "kind_of_order_is_decided_in_this_method": false, "net_moment_μB_per_formula_unit": 7.0, "magnetisation_T": 0.94, "site_moments_μB": {"Eu": 6.8}, "list_of_orders": [{"order": "parallel spins", "energy_meV_per_magnetic_atom": 0}, {"order": "spins opposed in half of the Eu–Eu pairs at 4.15 Å, none at 6.09 Å and all at 6.32 Å", "energy_meV_per_magnetic_atom": 0.1}, {"order": "spins opposed in all of the Eu–Eu pairs at 4.15 Å, none at 6.09 Å and none at 6.32 Å", "energy_meV_per_magnetic_atom": 0.1}, {"order": "spins opposed in 3/4 of the Eu–Eu pairs at 4.15 Å, half at 6.09 Å and half at 6.32 Å", "energy_meV_per_magnetic_atom": 0.1}]}, "structure": {"origin_choice": 2, "cell": {"a": 5.718, "b": 10.765, "c": 11.269}, "sites": [["Eu", "8a", 0.125, 0.125, 0.125], ["H", "16g", 0.125, 0.125, 0.5027], ["F", "32h", 0.0284, 0.3079, 0.9959]], "relaxed_in": "r²SCAN", "starting_structure": "a calculated one, made by putting other elements into a structure from the Materials Project or the Crystallography Open Database and relaxing it with the learned potential PET-OMat"}, "ground_state": {"method": "r²SCAN", "program": "dft", "energy_above_hull_meV_per_atom": 79}, "notes_on_the_results": {"notes": ["By their coarse meshes of k-points, the list's energies can be several meV off.", "The lowest orders that were compared lie within 1 meV per magnetic atom of each other, so in this method the crystal would order only below about 10 K, if at all, unless other pairs of spins couple more strongly.", "The magnetic order is undecided, since the lowest states are too close to rank with confidence. One of them has opposed spins and no net moment, and the values are for another.", "This is the lowest state found from seven collinear starts. The list's distances and energies, per Eu, are from rougher runs with fewer k-points, on the structure relaxed from parallel spins. The gap depends on the order: in r²SCAN and on the same k-points, another state, with opposed spins and no net moment, has a gap that is 0.16 eV wider. The list leaves out further states, from +0.1 up."]}}